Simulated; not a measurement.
{"formula": "HgP2", "space_group": "P6_3/mmc", "property": "orbital make-up of the electronic states", "method": {"name": "r²SCAN+rVV10, with Löwdin's projections of the states", "program": "our DFT code", "known_error": "In our tests on 61 crystals, our DFT code and VASP agreed within 0.05 eV on a centre and 1 point on a share nine times in ten, but another choice of orbitals often changes a share by 10 to 60% of itself, and typically moves a centre by 0.1 eV, or by 0.3 for an early metal's d and 0.7 for a metal's p."}, "notes": ["Our DFT code projects the states on free atoms' orbitals, made orthogonal by Löwdin's method, and our own script averages over energy, so counts and shares are approximate.", "A shell's centre is the mean energy of the middle 80% of its filled states, over all its element's atoms, and its marks are the means around their 10% and 90% points. Its count includes its share of the bonds, so a formally empty shell has one too.", "Energies are from the valence-band top, and states are counted down to −17 eV. A shell may have gaps between its marks, so its centre is a mean and needn't be a level. Weight in a distant band can pull a mark far out, and the centre too.", "The shares of the highest filled and the lowest empty state are means over any states that are degenerate with them. Those within 0.3 eV can differ, since a flatter band nearby can outweigh that state.", "These states are calculated without spin–orbit coupling, which would split Hg 5d."], "caution": "Some of these results are doubtful; see the notes after them.", "structure": {"cell": {"a": 3.264, "c": 14.633}, "sites": [["Hg", "2b", 0, 0, 0.25], ["P", "4f", "1/3", "2/3", 0.042]], "relaxed_in": "r²SCAN+rVV10", "starting_structure": "a calculated one from the Alexandria database"}, "values": {"filled_shells": {"Hg 5d": {"electrons_per_atom": 10.0, "centre_eV": -6.1, "lower_mark_eV": -6.7, "upper_mark_eV": -5.5}, "P 3p": {"electrons_per_atom": 3.3, "centre_eV": -4.79, "lower_mark_eV": -11.1, "upper_mark_eV": -1.6}}, "shares_within_0.3_eV_of_the_valence_band_top_percent": {"P 3p": 19, "Hg 5d": 2, "the rest": 79}, "shares_within_0.3_eV_of_the_conduction_band_bottom_percent": {"P 3p": 63, "the rest": 37}, "shares_of_the_highest_filled_state_percent": {"Hg 5d": 1, "the rest": 99}, "shares_of_the_lowest_empty_state_percent": {"P 3p": 71, "the rest": 28}}, "ground_state": {"method": "r²SCAN+rVV10", "program": "our DFT code", "energy_above_hull_meV_per_atom": 38, "magnetic_order": "none"}, "notes_on_the_results": {"notes": ["The rest of the states lies in shells that aren't named, such as most elements' outer s, or in no orbital, as between the atoms. At the valence-band top it is so large that the named shells are a poor description. Most metals' empty p shells aren't projected on, so their neighbours' counts and shares take in part of that weight.", "The remaining notes are on the crystal's structure and ground state.", "Another structure of this formula, one built by analogy with a form of CdP₂, in space group Pna2_1, lies 34 meV per atom below the crystal.", "In r²SCAN+rVV10, a gap as narrow as this crystal's is often half the real one, or less."]}, "run_times": {"this_property": ["Our DFT code, r²SCAN+rVV10 single point with density of states (6 atoms, 300 k-points, 1,600-point k-mesh for the density of states): 5 s on 16 vCPUs (AMD EPYC)."]}}